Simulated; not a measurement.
{"formula": "Pd3As2S8", "space_group": "P-3m1", "property": "lattice thermal conductivity", "of": {"temperature_K": 600}, "method": {"name": "the phonons' Boltzmann equation with three-phonon, four-phonon and isotope scattering, and wave-like tunnelling between branches, on forces from r²SCAN+rVV10", "program": "The DFT code, phono3py 4.13 and FourPhonon 1.3, with our own scripts for the force constants", "known_error": "In our test of r²SCAN+rVV10 near 300 K on 14 crystals of layers or chains, and none of molecules, it was typically a factor of 1.4 from the measured value, and mostly too high."}, "notes": ["The crystal is taken as perfectly ordered, and any mixing of its elements on one kind of site, as in a solid solution, would usually lower the conductivity, and greatly if their masses differ widely.", "The conductivity is a mean over directions, for the perfect lattice as it is at 0 K, whether or not that survives to this temperature.", "The force constants were fitted to the forces in 88 randomly displaced supercells, with Born charges found by perturbation theory with r²SCAN.", "Across weak bonds the value is the least sure: in three layered crystals, other random supercells moved it by 11 to 24%, and the ratio of the best direction to the worst by up to 37%.", "The strongest bonds set the cubic forces' share, which says little of a loosely held atom.", "The carriers' medians are weighted by the heat that each mode carries, and that of the free path needn't be the product of the other two. These medians follow whichever modes still carry the heat, so more scattering can raise them.", "Branches are counted from the lowest at each wavevector.", "The phonons' mesh has 567 wavevectors, and a listed mode's share of the heat is that of all its equivalent wavevectors together. The modes nearest Γ also stand for the longer waves that the mesh misses, so their shares, and those of the lowest frequencies, depend on the mesh.", "Tunnelling between branches is in the conductivity, and is left out of the shares of the heat and of the medians.", "An element's sites are numbered in the order in which the structure lists them.", "Wavevectors q are in the reciprocal axes of the conventional cell.", "The remaining notes are on the crystal's structure and ground state.", "The gap in r²SCAN+rVV10 is typically 20 to 30% too narrow, by our tests."], "structure": {"cell": {"a": 6.901, "c": 7.436}, "sites": [["Pd", "3e", 0.5, 0, 0], ["As", "2d", "1/3", "2/3", 0.3429], ["S", "2d", "1/3", "2/3", 0.6177], ["S", "6i", 0.1751, 0.8249, 0.1769]], "relaxed_in": "r²SCAN+rVV10", "starting_structure": "a calculated one from the Open Quantum Materials Database"}, "values": {"conductivity_W_per_m_K": 1.1, "conductivity_by_axis_W_per_m_K": {"a": 1.1, "b": 1.1, "c": 1.1}, "isotopically_pure_conductivity_W_per_m_K": 1.1, "conductivity_in_100_nm_grains_W_per_m_K": 0.85, "conductivity_by_axis_within_one_100_nm_grain_W_per_m_K": {"a": 0.9, "b": 0.9, "c": 0.74}, "frequency_below_which_heat_is_carried_in_100_nm_grains_cm-1": {"50%": 32, "90%": 126}, "percent_of_heat_by_the_lowest_three_branches_in_100_nm_grains": 72, "lattice_thermal_diffusivity_mm2_per_s": 0.65, "isochoric_heat_capacity_MJ_per_m3_K": 1.7, "heat_carriers": {"median_free_path_nm": 23, "median_speed_km_per_s": 1.6, "median_lifetime_ps": 13, "percent_of_heat_capacity_that_carries_half_the_heat": 0.64}, "frequency_below_which_heat_is_carried_cm-1": {"50%": 27, "90%": 115}, "percent_of_heat_by_frequency_cm-1": {"0 to 20": 30, "20 to 40": 43, "40 to 60": 6, "60 to 80": 5, "80 to 100": 3, "100 to 120": 4, "120 to 140": 2, "140 to 160": 2, "over 160": 4}, "percent_of_heat_by_branch": {"1": 26, "2": 27, "3": 26, "4": 3, "5": 1, "6": 1, "7 to 39": 16}, "modes_that_carry_the_most_heat": [{"branch": 3, "at": "q = (1/9, 0, 0)", "equivalent_wavevectors": 6, "frequency_cm-1": 18, "speed_km_per_s": 2.8, "lifetime_ps": 40, "percent_of_heat": 7.9}, {"branch": 2, "at": "q = (1/9, 0, 0)", "equivalent_wavevectors": 6, "frequency_cm-1": 12, "speed_km_per_s": 2.0, "lifetime_ps": 43, "percent_of_heat": 4.3}, {"branch": 3, "at": "q = (0, 0, 1/7)", "equivalent_wavevectors": 2, "frequency_cm-1": 21, "speed_km_per_s": 3.0, "lifetime_ps": 45, "percent_of_heat": 4.1}, {"branch": 3, "at": "q = (1/9, 0, 1/7)", "equivalent_wavevectors": 6, "frequency_cm-1": 28, "speed_km_per_s": 2.8, "lifetime_ps": 18, "percent_of_heat": 3.4}, {"branch": 1, "at": "q = (0, 1/9, 1/7)", "equivalent_wavevectors": 6, "frequency_cm-1": 15, "speed_km_per_s": 1.6, "lifetime_ps": 42, "percent_of_heat": 2.6}, {"branch": 1, "at": "q = (1/9, 0, 1/7)", "equivalent_wavevectors": 6, "frequency_cm-1": 14, "speed_km_per_s": 1.6, "lifetime_ps": 42, "percent_of_heat": 2.5}, {"branch": 3, "at": "q = (0, 1/9, 1/7)", "equivalent_wavevectors": 6, "frequency_cm-1": 27, "speed_km_per_s": 2.7, "lifetime_ps": 14, "percent_of_heat": 2.4}, {"branch": 2, "at": "q = (0, 1/9, 1/7)", "equivalent_wavevectors": 6, "frequency_cm-1": 17, "speed_km_per_s": 1.8, "lifetime_ps": 32, "percent_of_heat": 2.3}], "heat_capacity_weighted_anharmonic_linewidth_percent_of_frequency": 3.2, "that_linewidth_without_four_phonon_scattering_percent": 1.6, "cubic_forces_at_classical_thermal_displacements_percent_of_harmonic": 26, "four_phonon_percent_of_heat_carrying_phonons_scattering": 15, "tunnelling_percent_of_conductivity": 11}, "ground_state": {"method": "r²SCAN+rVV10", "program": "dft", "energy_above_hull_meV_per_atom": 91, "magnetic_order": "none"}, "notes_on_the_results": {"notes": ["The conductivity would be 21% higher without four-phonon scattering, and 2% lower in the relaxation-time approximation.", "Our own correction for the longest sound waves, which phono3py's mesh samples poorly, gives 14% of the conductivity.", "The grains' walls are taken to scatter every phonon. The conductivity in grains includes 0.12 W/(m K) of tunnelling, which was calculated again with the walls' scattering added to the modes' widths. The values by axis within one grain include tunnelling.", "Tunnelling isn't calculated again for the mean values without four-phonon scattering and with one isotope of each element, but is held at 0.12 W/(m K).", "By the fitted force constants, the lowest optical mode at Γ is 72 cm⁻¹, with 64% of its kinetic energy on S (54% on S1 and 10% on S2) and 32% on Pd; and the lowest mode of the waves that double the cell, at A, is 30 cm⁻¹, moving the atoms mostly perpendicular to c, with 54% of its kinetic energy on Pd, 29% on S (29% on S2) and 17% on As. Under 40 cm⁻¹ the fit can be off by tens of cm⁻¹, and can hide a weak instability. A mode can be low because its atoms are heavy, so these shares needn't show which atom is held most loosely.", "A separate calculation of its harmonic spectrum, by frozen waves, found no imaginary mode at its own wavevectors."]}, "run_times": {"this_property": ["Drawing of randomly displaced supercells: 1 s on 4 vCPUs (AMD EPYC).", "r²SCAN+rVV10 single point, 92 runs: from 9 s (39 atoms, 2×2×2 k-mesh) to 35 s (65 atoms, 6 k-points) on 16 vCPUs, summing to 26 min.", "r²SCAN DFPT permittivity and Born charges with their ground state (13 atoms, 5×5×5 k-mesh, further k-points of its own for the field's response): 38 s on 16 vCPUs (AMD EPYC).", "phono3py and FourPhonon, phonon Boltzmann transport with three-phonon scattering and randomly sampled four-phonon processes, after a fit of force constants to given forces (13 atoms, 567 three-phonon q-points): 4.1 min on 16 vCPUs (AMD EPYC).", "Together these used 8.2 vCPU-hours."]}}